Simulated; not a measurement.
{"material": "amorphous B₀.₆Si₀.₄O₁.₇ on monolayer MoS₂", "family": "amorphous insulators on monolayer channels", "design": {"channel": "MoS2", "host": "B", "guest": "Si", "share": 0.4, "nitrogen": 0}, "what": "one periodic stack of amorphous B₀.₆Si₀.₄O₁.₇ and monolayer MoS₂, with two interfaces", "formula": "Mo12B30H8O89S24Si20", "method": "A stack is periodic, with one perfect trigonal prismatic sheet of 12 formula units between the two faces of a film of the insulator. The film was melted and quenched alone by the learned potential PET-MAD, with every mass set to 25 u, and four hydrogens on each face, which extra anions balance (two H₂O in an oxide). Restraints kept it within 21 Å, the anions apart, and each hydrogen on an anion near its face. That potential, with D3's dispersion, laid the sheet on the film and set the stack's height. Then r²SCAN+rVV10 relaxed its atoms for up to about eight steps at Γ, and r²SCAN at one other k-point lined up the sheet and the film's middle by the potentials at their atoms. The insulator's edges are medians over 6 cells of the glass alone, which PET-MAD quenched and r²SCAN relaxed. They are from PBE0 with 1/ε∞ of exact exchange, in one snapshot of PET-MAD's zero-point and 300 K vibrations. The sheet is cut from the 2H crystal, as r²SCAN+rVV10 relaxes that. Its edges are the free sheet's in HSE06, each moved as spin–orbit coupling moves r²SCAN's. The code is our DFT code, but for the crystal, the spin–orbit shifts and the glass's ε∞, which are VASP's. VASP is version 6.6.1, in our patched build r9 for the channel, and its unpatched build for the permittivity. Stacks and cells of the glass are tested by their structures, with limits of our own, and those that fail are left out of the means. A stack fails if its film flew apart in the melt, if its film is polarised, if it holds a molecule of N₂, or if it partly crystallised. A cell of the glass fails for either of the last two reasons, and also counts as partly crystallised if neighbouring cations' bond-order vectors q₆ overlap by over 0.5 on average. One with a bond between two anions is also run in r²SCAN on 2×2×2 k-points, and fails unless it has a gap of at least 0.5 eV there. Any that fail several tests are counted under only one. The method's own check against measurements was made without these tests. A film counts as polarised if its ions' formal charges, such as −2 for O, add up to a dipole of over 15 e Å, or if its potential varies by over 1 eV with depth. That potential is r²SCAN's at the atoms, less the bulk glass's, averaged over each of six layers 3 Å deep, and without the part that the two surfaces share in the median of this design's films.", "check_against_measurements": {"summary": "This method failed its check, against 20 barriers for holes by photoemission on MoS₂ and WS₂ of one or more layers. A change of insulator was 1.31 eV off (root mean square), where 0.5 was allowed and predicting no change gives 1.28. The values were 1.0 eV off, and the worst, one each of TiO₂ and ZnO, 2.5 eV. Three changes of channel on silica were 0.95 eV off, against 0.57. Six conduction edges by internal photoemission were from 0.4 eV too low to 1.4 eV too high. These figures are from before hydrogen was tethered to the anions in the melt. The channel's gap, which the barrier for electrons subtracts, is unchecked, as are the density, the permittivity and the bonds.", "properties": {}}, "caveats": ["A stack has a gap if r²SCAN gives it over 0.3 eV at its one k-point. The others are averaged in, and the mean is unsound if they are the majority.", "By our own rule, a cell is partly crystallised if its cations' strongest Bragg peak is over half a perfect crystal's. Glassy ones have 0.15 to 0.4 of it, and some lie between.", "The hybrid's gaps of these glasses can miss those of real films by about 2 eV either way. Silica's is 9.9 eV against a measured 8.9 (Afanas'ev and Stesmans, 2000).", "The quick quench leaves defects in some films, such as molecules of water, or silicon with under four anions."], "caution": "Some of these results are doubtful; see the notes after them.", "this_stack": {"electron_barrier_ev": 3.392, "hole_barrier_ev": 5.009, "r2scan_gap_at_one_k_point_ev": 2.14}, "mean_of_all_stacks": {"electron_barrier_ev": 3.651, "hole_barrier_ev": 4.749, "percent_with_a_gap": 100.0}, "stacks_in_the_mean": "10 of 16", "partly_crystallised": false, "strongest_bragg_peak_of_the_cations": 0.177, "closest_pair_across_without_hydrogen": {"atoms": "S–O", "angstrom": 3.11}, "hydrogens_on_no_anion": 0, "oxygens_with_two_or_more_hydrogens": 0, "silicons_with_under_four_anions": 0, "quench_ps": 14.4, "structure_from_learned_potential": {"lattice_angstrom": [[11.0, 0.0, 0.0], [-5.5, 9.526, 0.0], [0.0, 0.0, 27.812]], "sites_fractional": [["Mo", 0.175, 0.6778, 0.0627], ["S", 0.84, 0.3438, 0.0067], ["S", 0.8409, 0.3441, 0.1185], ["Mo", 0.341, 0.0103, 0.0628], ["S", 0.008, 0.6775, 0.0072], ["S", 0.0081, 0.6782, 0.1182], ["Mo", 0.1743, 0.1774, 0.0624], ["S", 0.8405, 0.8443, 0.0065], ["S", 0.8408, 0.8451, 0.1183], ["Mo", 0.3409, 0.5109, 0.0627], ["S", 0.0077, 0.1776, 0.0064], ["S", 0.0071, 0.1775, 0.118], ["Mo", 0.5072, 0.845, 0.0633], ["S", 0.1747, 0.5113, 0.0067], ["S", 0.1737, 0.5107, 0.1184], ["Mo", 0.5076, 0.3436, 0.063], ["S", 0.1749, 0.0108, 0.0067], ["S", 0.1741, 0.011, 0.1184], ["Mo", 0.6739, 0.6782, 0.0626], ["S", 0.3424, 0.3443, 0.0072], ["S", 0.3404, 0.344, 0.1186], ["Mo", 0.8405, 0.0109, 0.0623], ["S", 0.5069, 0.6799, 0.0076], ["S", 0.5074, 0.6779, 0.1189], ["Mo", 0.674, 0.177, 0.0628], ["S", 0.3413, 0.8444, 0.007], ["S", 0.3403, 0.8444, 0.1189], ["Mo", 0.8407, 0.5105, 0.0628], ["S", 0.5075, 0.1771, 0.007], ["S", 0.5075, 0.177, 0.1187], ["Mo", 0.0074, 0.8446, 0.0625], ["S", 0.6743, 0.5107, 0.0071], ["S", 0.6741, 0.512, 0.1184], ["Mo", 0.0073, 0.3441, 0.0623], ["S", 0.6735, 0.0106, 0.0069], ["S", 0.6752, 0.0116, 0.1186], ["B", 0.1894, 0.5137, 0.3472], ["B", 0.7221, 0.7707, 0.8426], ["Si", 0.6495, 0.3586, 0.7363], ["O", 0.989, 0.2843, 0.5109], ["O", 0.3038, 0.9713, 0.2968], ["Si", 0.7892, 0.6715, 0.765], ["O", 0.5923, 0.2925, 0.6833], ["O", 0.3304, 0.7515, 0.7692], ["O", 0.026, 0.8467, 0.6096], ["B", 0.9445, 0.731, 0.3454], ["B", 0.3579, 0.4043, 0.2681], ["O", 0.1779, 0.6256, 0.6731], ["O", 0.3654, 0.3056, 0.5248], ["O", 0.1462, 0.0905, 0.2878], ["Si", 0.4554, 0.2372, 0.6494], ["Si", 0.6088, 0.9037, 0.3364], ["O", 0.4089, 0.593, 0.7502], ["O", 0.8041, 0.6543, 0.6346], ["O", 0.4058, 0.3437, 0.2368], ["O", 0.1956, 0.0145, 0.3739], ["O", 0.2928, 0.0025, 0.4484], ["O", 0.4319, 0.9846, 0.7386], ["O", 0.6932, 0.5883, 0.5577], ["O", 0.3142, 0.3656, 0.6001], ["Si", 0.4031, 0.2794, 0.8067], ["B", 0.3236, 0.8706, 0.7612], ["O", 0.8021, 0.6905, 0.4724], ["O", 0.4044, 0.0081, 0.5222], ["Si", 0.9411, 0.7312, 0.8555], ["O", 0.3472, 0.3678, 0.7763], ["B", 0.7881, 0.0643, 0.3673], ["O", 0.5271, 0.5689, 0.9164], ["O", 0.0806, 0.8858, 0.8526], ["O", 0.9467, 0.2414, 0.6571], ["B", 0.2544, 0.3006, 0.5], ["O", 0.3784, 0.6537, 0.6127], ["Si", 0.1675, 0.9783, 0.3167], ["O", 0.4516, 0.3536, 0.859], ["Si", 0.9416, 0.7845, 0.4407], ["B", 0.9747, 0.2531, 0.8086], ["O", 0.3855, 0.9688, 0.3765], ["O", 0.3701, 0.0694, 0.6424], ["O", 0.4478, 0.5346, 0.2865], ["B", 0.4046, 0.972, 0.6281], ["O", 0.8105, 0.7526, 0.8737], ["O", 0.5655, 0.7425, 0.3295], ["O", 0.7032, 0.0964, 0.72], ["B", 0.0428, 0.6015, 0.6693], ["Si", 0.9522, 0.3637, 0.623], ["O", 0.0999, 0.5237, 0.484], ["O", 0.8964, 0.208, 0.7707], ["O", 0.6671, 0.4226, 0.4884], ["O", 0.2335, 0.413, 0.499], ["O", 0.9025, 0.6664, 0.8013], ["Si", 0.9594, 0.5026, 0.3136], ["O", 0.7072, 0.5254, 0.7365], ["O", 0.8521, 0.8912, 0.5569], ["O", 0.8591, 0.801, 0.7269], ["B", 0.4442, 0.6177, 0.3221], ["B", 0.1026, 0.0459, 0.487], ["B", 0.3104, 0.8864, 0.5454], ["O", 0.7714, 0.0195, 0.3194], ["O", 0.514, 0.1918, 0.4647], ["O", 0.6841, 0.4106, 0.2269], ["B", 0.5132, 0.6956, 0.6015], ["O", 0.492, 0.929, 0.31], ["O", 0.2587, 0.3912, 0.9097], ["Si", 0.404, 0.463, 0.8801], ["O", 0.285, 0.1192, 0.8153], ["O", 0.9568, 0.037, 0.7021], ["O", 0.0446, 0.7175, 0.4478], ["O", 0.6632, 0.9746, 0.3909], ["O", 0.5362, 0.8214, 0.7211], ["Si", 0.5488, 0.97, 0.7068], ["O", 0.3314, 0.5813, 0.351], ["O", 0.7541, 0.0596, 0.5391], ["B", 0.9452, 0.7357, 0.639], ["O", 0.0186, 0.7101, 0.6738], ["O", 0.109, 0.3943, 0.3736], ["O", 0.0495, 0.2896, 0.8442], ["Si", 0.9284, 0.0872, 0.6516], ["O", 0.4901, 0.302, 0.5948], ["B", 0.3072, 0.3596, 0.6497], ["B", 0.1284, 0.1934, 0.2679], ["O", 0.0306, 0.8215, 0.3104], ["O", 0.9059, 0.7791, 0.3841], ["Si", 0.7743, 0.5719, 0.5122], ["O", 0.2076, 0.8739, 0.775], ["O", 0.2546, 0.4329, 0.6718], ["O", 0.0434, 0.9878, 0.7713], ["O", 0.6713, 0.8563, 0.8541], ["B", 0.7879, 0.2118, 0.7462], ["O", 0.7756, 0.3272, 0.7503], ["Si", 0.0116, 0.9602, 0.5775], ["O", 0.3521, 0.2838, 0.6749], ["B", 0.6403, 0.2892, 0.4831], ["O", 0.8993, 0.591, 0.3414], ["O", 0.8493, 0.6472, 0.2208], ["O", 0.9144, 0.49, 0.2577], ["O", 0.9264, 0.5903, 0.5277], ["O", 0.5794, 0.8053, 0.5699], ["O", 0.6869, 0.7036, 0.7988], ["O", 0.5834, 0.6345, 0.6217], ["O", 0.02, 0.1558, 0.2372], ["O", 0.041, 0.0922, 0.612], ["O", 0.9599, 0.6238, 0.8895], ["O", 0.8363, 0.3004, 0.5813], ["B", 0.4064, 0.0658, 0.4786], ["O", 0.011, 0.9464, 0.4565], ["B", 0.1065, 0.4077, 0.4982], ["B", 0.8184, 0.5175, 0.2355], ["O", 0.1675, 0.1831, 0.474], ["O", 0.9318, 0.4713, 0.6574], ["Si", 0.8306, 0.2262, 0.5299], ["O", 0.1209, 0.0103, 0.5336], ["O", 0.9033, 0.1765, 0.386], ["O", 0.5117, 0.965, 0.6505], ["O", 0.1091, 0.457, 0.6001], ["O", 0.3294, 0.8785, 0.5933], ["Si", 0.7369, 0.935, 0.5733], ["O", 0.7737, 0.9826, 0.6296], ["B", 0.9528, 0.9403, 0.7334], ["Si", 0.0716, 0.6504, 0.4963], ["O", 0.5325, 0.2838, 0.7777], ["O", 0.8916, 0.3478, 0.338], ["B", 0.4266, 0.7233, 0.7481], ["B", 0.393, 0.9567, 0.3275], ["B", 0.9682, 0.3063, 0.3658], ["O", 0.1289, 0.5726, 0.3191], ["O", 0.3901, 0.5467, 0.8337], ["Si", 0.2357, 0.5444, 0.6388], ["B", 0.3921, 0.3262, 0.5725], ["O", 0.2051, 0.7715, 0.5238], ["B", 0.3794, 0.5027, 0.7871], ["B", 0.6977, 0.6294, 0.6038], ["O", 0.2175, 0.3334, 0.2793], ["Si", 0.1556, 0.9677, 0.8031], ["O", 0.7419, 0.256, 0.4913], ["B", 0.2923, 0.998, 0.3996], ["H", 0.5062, 0.3945, 0.2311], ["H", 0.6678, 0.3219, 0.2391], ["H", 0.0165, 0.2356, 0.2247], ["H", 0.9415, 0.7198, 0.2303], ["H", 0.621, 0.5876, 0.91], ["H", 0.6969, 0.8928, 0.8862], ["H", 0.9979, 0.653, 0.9214], ["H", 0.1748, 0.3541, 0.8894]]}, "structure_after_r2scan": {"lattice_angstrom": [[11.0, 0.0, 0.0], [-5.5, 9.526, 0.0], [0.0, 0.0, 27.812]], "sites_fractional": [["Mo", 0.1908, 0.7076, 0.0691], ["S", 0.8566, 0.3743, 0.0131], ["S", 0.8578, 0.3746, 0.1253], ["Mo", 0.3567, 0.0408, 0.0694], ["S", 0.0238, 0.7077, 0.0132], ["S", 0.0242, 0.7079, 0.1252], ["Mo", 0.1905, 0.2078, 0.0694], ["S", 0.857, 0.8746, 0.013], ["S", 0.8571, 0.8744, 0.1254], ["Mo", 0.3572, 0.541, 0.0691], ["S", 0.024, 0.2076, 0.013], ["S", 0.0237, 0.2084, 0.1252], ["Mo", 0.5237, 0.8746, 0.0696], ["S", 0.1909, 0.5411, 0.0128], ["S", 0.1904, 0.5408, 0.1252], ["Mo", 0.5236, 0.3743, 0.0695], ["S", 0.1905, 0.0413, 0.0131], ["S", 0.1901, 0.041, 0.1256], ["Mo", 0.6904, 0.7079, 0.0692], ["S", 0.3574, 0.3739, 0.0136], ["S", 0.3568, 0.3747, 0.1255], ["Mo", 0.8571, 0.0411, 0.0693], ["S", 0.5238, 0.709, 0.0134], ["S", 0.5237, 0.7074, 0.1255], ["Mo", 0.6903, 0.2077, 0.0694], ["S", 0.3575, 0.8746, 0.0132], ["S", 0.3565, 0.874, 0.1256], ["Mo", 0.8567, 0.5409, 0.0694], ["S", 0.5234, 0.2076, 0.0133], ["S", 0.5233, 0.2072, 0.1255], ["Mo", 0.0237, 0.8748, 0.0692], ["S", 0.6903, 0.5409, 0.0132], ["S", 0.69, 0.5415, 0.1253], ["Mo", 0.024, 0.3746, 0.0689], ["S", 0.6902, 0.041, 0.0133], ["S", 0.6908, 0.0414, 0.1256], ["B", 0.1979, 0.4933, 0.3474], ["B", 0.6943, 0.7636, 0.8371], ["Si", 0.6447, 0.3556, 0.7332], ["O", 0.9914, 0.281, 0.5066], ["O", 0.3115, 0.9444, 0.2985], ["Si", 0.7777, 0.6677, 0.763], ["O", 0.5902, 0.2926, 0.6796], ["O", 0.2992, 0.7401, 0.7685], ["O", 0.0213, 0.8531, 0.6054], ["B", 0.9499, 0.7172, 0.3443], ["B", 0.3731, 0.3833, 0.2703], ["O", 0.1718, 0.6215, 0.6676], ["O", 0.3645, 0.3017, 0.5204], ["O", 0.1671, 0.0761, 0.2854], ["Si", 0.453, 0.2362, 0.646], ["Si", 0.6177, 0.8799, 0.3405], ["O", 0.3796, 0.5817, 0.7533], ["O", 0.8015, 0.6627, 0.6317], ["O", 0.4192, 0.3188, 0.2402], ["O", 0.1985, 0.9943, 0.3725], ["O", 0.2945, 0.9968, 0.4484], ["O", 0.4079, 0.9751, 0.7384], ["O", 0.6924, 0.5893, 0.5547], ["O", 0.3105, 0.3615, 0.5953], ["Si", 0.4003, 0.274, 0.8047], ["B", 0.2969, 0.8616, 0.7604], ["O", 0.8015, 0.6888, 0.4691], ["O", 0.3989, 0.0042, 0.5239], ["Si", 0.9204, 0.7375, 0.855], ["O", 0.344, 0.3636, 0.7757], ["B", 0.7959, 0.0448, 0.3704], ["O", 0.5162, 0.5512, 0.9197], ["O", 0.0559, 0.8941, 0.8493], ["O", 0.9356, 0.2426, 0.6545], ["B", 0.2557, 0.2986, 0.4948], ["O", 0.3708, 0.6498, 0.606], ["Si", 0.1767, 0.9588, 0.315], ["O", 0.4555, 0.3474, 0.8568], ["Si", 0.9409, 0.7811, 0.437], ["B", 0.9753, 0.2531, 0.8018], ["O", 0.3917, 0.9539, 0.3794], ["O", 0.3661, 0.0687, 0.64], ["O", 0.4649, 0.5119, 0.2899], ["B", 0.3925, 0.964, 0.6281], ["O", 0.785, 0.7548, 0.8697], ["O", 0.5775, 0.7197, 0.3336], ["O", 0.6817, 0.0865, 0.7207], ["B", 0.039, 0.6029, 0.6628], ["Si", 0.9456, 0.3626, 0.618], ["O", 0.1001, 0.5221, 0.4814], ["O", 0.8827, 0.1957, 0.7679], ["O", 0.6607, 0.42, 0.4863], ["O", 0.2352, 0.4115, 0.494], ["O", 0.8843, 0.6625, 0.8022], ["Si", 0.9664, 0.4855, 0.316], ["O", 0.7025, 0.5223, 0.7336], ["O", 0.8441, 0.8921, 0.5524], ["O", 0.8557, 0.7984, 0.7258], ["B", 0.4567, 0.5955, 0.3242], ["B", 0.1004, 0.0459, 0.4817], ["B", 0.3019, 0.8807, 0.5457], ["O", 0.777, 0.0002, 0.3224], ["O", 0.5167, 0.1834, 0.4655], ["O", 0.6918, 0.3873, 0.2253], ["B", 0.5072, 0.6971, 0.5956], ["O", 0.4968, 0.9013, 0.3154], ["O", 0.2522, 0.3626, 0.909], ["Si", 0.4001, 0.4474, 0.8813], ["O", 0.2771, 0.1153, 0.8131], ["O", 0.9344, 0.0261, 0.6959], ["O", 0.0443, 0.7153, 0.4453], ["O", 0.6735, 0.951, 0.3948], ["O", 0.5127, 0.8108, 0.7248], ["Si", 0.5271, 0.9589, 0.7089], ["O", 0.3397, 0.5611, 0.3505], ["O", 0.7466, 0.0586, 0.53], ["B", 0.9431, 0.7415, 0.6348], ["O", 0.0196, 0.7145, 0.6679], ["O", 0.1184, 0.3731, 0.3738], ["O", 0.0613, 0.2987, 0.8343], ["Si", 0.915, 0.0877, 0.6466], ["O", 0.4883, 0.3, 0.5912], ["B", 0.3046, 0.3583, 0.6451], ["B", 0.1406, 0.1775, 0.2689], ["O", 0.0362, 0.8047, 0.3085], ["O", 0.9048, 0.7687, 0.3803], ["Si", 0.7711, 0.5702, 0.5092], ["O", 0.1816, 0.8671, 0.7737], ["O", 0.2532, 0.4332, 0.6669], ["O", 0.0379, 0.0005, 0.7657], ["O", 0.6327, 0.8407, 0.8473], ["B", 0.7755, 0.2038, 0.7442], ["O", 0.7715, 0.3243, 0.7464], ["Si", 0.0036, 0.9641, 0.5731], ["O", 0.35, 0.2841, 0.6709], ["B", 0.6431, 0.29, 0.4799], ["O", 0.912, 0.5787, 0.3441], ["O", 0.8406, 0.627, 0.2318], ["O", 0.9162, 0.4682, 0.2609], ["O", 0.9222, 0.5858, 0.5245], ["O", 0.5708, 0.8065, 0.5636], ["O", 0.6679, 0.6968, 0.7933], ["O", 0.581, 0.6411, 0.6167], ["O", 0.0221, 0.1368, 0.2433], ["O", 0.0295, 0.0956, 0.6073], ["O", 0.9413, 0.639, 0.8925], ["O", 0.8326, 0.2951, 0.5753], ["B", 0.4057, 0.0602, 0.4795], ["O", 0.0107, 0.9443, 0.4513], ["B", 0.1081, 0.4059, 0.4942], ["B", 0.8196, 0.4967, 0.2394], ["O", 0.1709, 0.1824, 0.4676], ["O", 0.9259, 0.4757, 0.6494], ["Si", 0.8318, 0.2266, 0.5232], ["O", 0.1129, 0.0139, 0.5293], ["O", 0.9103, 0.1587, 0.3885], ["O", 0.4932, 0.95, 0.652], ["O", 0.1033, 0.451, 0.5953], ["O", 0.3148, 0.8698, 0.5937], ["Si", 0.7282, 0.9372, 0.5664], ["O", 0.762, 0.9905, 0.6221], ["B", 0.9427, 0.9402, 0.7294], ["Si", 0.0689, 0.6468, 0.4938], ["O", 0.526, 0.2761, 0.7736], ["O", 0.8985, 0.3328, 0.3423], ["B", 0.3986, 0.7119, 0.7502], ["B", 0.3992, 0.9334, 0.3308], ["B", 0.9761, 0.2885, 0.368], ["O", 0.1358, 0.5523, 0.3202], ["O", 0.385, 0.5351, 0.8361], ["Si", 0.2306, 0.5415, 0.6334], ["B", 0.3902, 0.323, 0.5683], ["O", 0.199, 0.7675, 0.5225], ["B", 0.3671, 0.4936, 0.7891], ["B", 0.6956, 0.6344, 0.6002], ["O", 0.2312, 0.3176, 0.2797], ["Si", 0.1392, 0.9706, 0.8003], ["O", 0.756, 0.2708, 0.4839], ["B", 0.2959, 0.9839, 0.3999], ["H", 0.5198, 0.3676, 0.2342], ["H", 0.683, 0.2969, 0.2305], ["H", 0.0134, 0.2139, 0.231], ["H", 0.9283, 0.702, 0.2439], ["H", 0.614, 0.5861, 0.913], ["H", 0.6547, 0.8778, 0.8794], ["H", 0.9888, 0.673, 0.9228], ["H", 0.1712, 0.3353, 0.8883]]}, "definitions": "The barrier for holes is the channel's valence edge less the insulator's, and that for electrons is the insulator's conduction edge less the channel's. By our own rule, the glass's valence edge passes over one filled level for every 20 anions, which in oxides usually puts it 0.2 to 0.7 eV under the highest, and with nitrogen can put it further. Its conduction edge passes over up to as many empty levels that are spread over fewer than ten atoms.", "notes_on_the_results": {"caveats": ["The barriers rest on the dipoles of the film's faces, which the potential and the assumed amount of hydrogen set, and the standard errors leave that out. The potential feels no long-range field, and nothing keeps a film unpolarised. So a stack's barriers are for the film's middle, between faces whose own can differ by up to 1 eV in the stacks that count. An insulator that is grown on a sheet may meet it quite differently, and its screening of the sheet's gap isn't included."]}, "run_times": ["r²SCAN and HSE06 on the channel in our DFT code, 2 runs (3 to 12 atoms): 8 to 30 s each on 16 vCPUs (AMD EPYC, Intel Xeon).", "melt, quench and vibrations of the glass with PET-MAD, 6 runs (127 atoms): 986 to 2,256 s each on 4 vCPUs (AMD EPYC, Intel Xeon).", "r²SCAN relaxation of the glass in our DFT code, 6 runs (127 atoms): 187 to 671 s each on 16 vCPUs (AMD EPYC).", "levels of the glass in our DFT code, once with HSE06 and twice with dielectric-dependent PBE0, 6 runs (127 atoms): 265 to 367 s each on 16 vCPUs (AMD EPYC, Intel Xeon).", "melt and quench of the film with PET-MAD, 16 runs (147 atoms): 2,147 to 4,354 s each on 4 vCPUs (AMD EPYC).", "relaxation of the sheet on the film with PET-MAD and D3, 16 runs (183 atoms): 515 to 844 s each on 4 vCPUs (AMD EPYC).", "r²SCAN+rVV10 relaxation of the stack in our DFT code, 16 runs (183 atoms): 61 to 147 s each on 16 vCPUs (AMD EPYC, Intel Xeon)."]}